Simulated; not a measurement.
{"formula": "C10H10Na2O8S2", "space_group": "P2_1/c", "property": "point defect", "of": {"defect": "Cl on O's site", "site": ["O", "4e", 0.0922, 0.0752, 0.7979]}, "method": {"name": "r²SCAN+rVV10 supercell at one k-point, searched from several starting structures in PBEsol, relaxed in VASP, given its energies by single points in our DFT code, corrected for its size, and set against HSE06's band edges", "program": "VASP 6.6.1 for the supercells' structures, with our DFT code for their energies, our DFT code for the band edges and the permittivity, and pydefect 0.10.1 for the correction", "known_error": "Twenty donors' levels were 0.15 eV from measured ones on average, but the seven deeper than 0.1 eV were 0.4 off and the worst 1.4; formation energies were 0.5 eV off for Schottky and Frenkel pairs, nearly all in halides, and a like calculation of neutral oxygen vacancies was 0.8 eV off. All those tests but the oxygen vacancies' had VASP's energies for the supercells, and not our DFT code's. The cells weren't relaxed again in our DFT code, which would usually change the energies only slightly."}, "notes": ["Charges from +1 to −1 were calculated, in a supercell of 128 atoms whose images lie 11.0 Å apart. There, at one mean-value k-point, away from Γ, VASP relaxed twelve defect structures with PBEsol, and then, with r²SCAN+rVV10, the best at each charge that the defect held. A relaxation stops, often at its first step in the second functional, once it is predicted to gain under 4 meV more in the first or 8 meV in the second, and that gain is counted. One that runs out of steps may have up to 50 meV left. The size correction (after Kumagai and Oba) uses a static permittivity of 3.8 to 4.8 by axis. Of three sites it is on the one that is lowest at a charge of +1, by 0.54 and 0.73 eV in PBEsol. Its other charges were started only there, and on another site its levels may differ. Of the four sites that O has, only three were calculated.", "The remaining notes are on the crystal's structure and ground state.", "The gap in r²SCAN+rVV10 is typically 20 to 30% too narrow, by our tests."], "caution": "Some of these results are doubtful; see the notes after them.", "values": {"host_band_gap_eV": 3.75, "stable_charges": [1, 0], "further_charges_may_be_stable": true, "transition_levels": [{"charges": "+1/0", "above_valence_band_eV": null, "below_conduction_band_eV": null}], "formation_energy_with_fermi_level_at_valence_band_top_eV": {"+1": 0.2, "0": null}, "formation_energy_with_fermi_level_in_mid_gap_eV": 2.07, "growth_for_these_energies": {"chemical_potentials_from_elements_at_0_K_eV": {"Cl": -2.02, "O": -2.38}, "in_equilibrium_with": ["the phases into which the crystal would decompose, in its place", "elemental S", "solid H₂O from the Materials Project", "solid Na₂SO₄ from the Materials Project", "solid Na₂S·9H₂O", "solid NaCl from the Materials Project"]}}, "structure": {"cell": {"a": 11.388, "b": 5.481, "c": 10.557, "beta": 97.23}, "sites": [["Na", "4e", 0.0874, 0.0976, 0.1599], ["H", "4e", 0.1227, 0.1456, 0.8806], ["H", "4e", 0.1336, 0.5798, 0.2943], ["H", "4e", 0.3156, 0.237, 0.8662], ["H", "4e", 0.3201, 0.5635, 0.6419], ["H", "4e", 0.4674, -0.0196, 0.7919], ["C", "4e", 0.3529, 0.6298, 0.0273], ["C", "4e", 0.3865, 0.6787, 0.6076], ["C", "4e", 0.4077, 0.2232, 0.3968], ["C", "4e", 0.4385, 0.0247, 0.4802], ["C", "4e", 0.4929, 0.1326, 0.8545], ["O", "4e", 0.0922, 0.0752, 0.7979], ["O", "4e", 0.1351, 0.7354, 0.5424], ["O", "4e", 0.1745, 0.1692, 0.5173], ["O", "4e", 0.1833, 0.6077, 0.8395], ["S", "4e", 0.1994, 0.5813, 0.9792]], "relaxed_in": "r²SCAN+rVV10", "starting_structure": "a measured one from the Crystallography Open Database"}, "ground_state": {"method": "r²SCAN+rVV10", "program": "our DFT code", "energy_above_hull_meV_per_atom": 147, "magnetic_order": "none"}, "notes_on_the_results": {"notes": ["Aligned by the mean electrostatic potential, HSE06's valence-band top lies 0.34 eV below r²SCAN+rVV10's, and its conduction-band bottom 0.34 eV above r²SCAN+rVV10's, whose gap is 3.07 eV with the supercell's settings. Unless it is said below, a deep level stays put while those edges move, so its depth changes by that edge's shift.", "The formation energies and levels are from single points in our DFT code with r²SCAN+rVV10, at the same k-point, on the structures that VASP relaxed: the perfect cell's and the defect's at a charge of +1. The elements' energies are our DFT code's too, as the chemical potentials are. The structures, the spins, the orbitals that decide which states count, the trapped electron's binding and the band masses are VASP's. So are r²SCAN's own gap and band edges above.", "The level (+1/0) isn't settled: at a charge of 0, the search for a trapped electron found only one that has at most a quarter of its orbital on any one atom, and whose depth this method can't give. Such a carrier can still be a small polaron that one atom shares with its neighbours. By r²SCAN or r²SCAN+rVV10, with the self-interaction taken out, most that we examined had over two thirds of their orbital on seven atoms. It isn't known whether the defect can turn negative.", "At a charge of +1, it has 2 H at 1.78 Å, where O had 2 H at 0.98 Å, and 2 H atoms have moved 0.7 to 1.0 Å away from the defect's site.", "By these energies the crystal can't form from H₂ and O₂ at 1000 K and 1 bar (−0.71 eV for H and −1.10 eV for O), so, of the growths that its competing phases allow, the one that needs the least of those gases is taken, whether or not it is the best. These energies put the crystal 147 meV per atom above its competing phases of other formulas, so it is taken as level with them, which narrows the chemical potentials' range or fixes them.", "At a charge of −1 the extra electrons spread widely from each of the search's usual starting structures that settled in PBEsol, whose conduction band lies too low. So four distorted starting structures were relaxed again at a k-point where that band lies 0.10 eV higher. None gave a settled structure with those electrons localised in the gap. A DX centre isn't ruled out.", "These further numbers aren't settled. At a charge of 0 the search for a trapped electron found one that is bound by 1.30 eV, but only 16% of it lies on its leading atom. The distortion that traps the electron costs 0.46 eV, so that its light would peak at 1.98 eV.", "These numbers aren't settled, and are only for information. With the Fermi level at the valence-band top, the formation energy came out at 3.69 eV or less at a charge of 0. A bound isn't a run's energy, but that of the next charge with a weakly bound carrier added.", "No growth is in equilibrium with so unstable a crystal. Its own atoms' chemical potentials are on average 0.15 eV higher than those that are used, and one element's may be many times that, which would shift the formation energies, but not the levels. The supercell's shape and volume were held, and the strain around this Cl reaches its images, so the formation energies may be too high or too low.", "Only the nearest neighbours are listed, so longer bonds may be left out. HSE06 often makes so wide a gap too narrow, by a few tenths of an eV or, in the widest, by over 2 eV, so levels may lie further from one edge or both than is given, and one just inside the true gap may be missed. The edges' error also passes into the formation energies of charged states, and of those with a shallow or localised carrier.", "The remaining notes are on the crystal's structure and ground state.", "Its volume ends 5% smaller than in the measured structure from which it began."]}, "run_times": {"this_property": ["Our DFT code, r²SCAN single point, 2 runs (64 atoms): 9 s (16 k-points) and 17 s (72 k-points) on 16 vCPUs (AMD EPYC).", "Our DFT code, r²SCAN single point with band energies, 3 runs (64 atoms): from 10 s (36 k-points, bands at 4 k-points) to 37 s (16 k-points, bands at 67 k-points) on 16 vCPUs (AMD EPYC), summing to 62 s.", "Our DFT code, HSE06 single point with band energies (64 atoms, 8 k-points, bands at 1 k-point): 1.8 min on 32 vCPUs (Intel Xeon).", "Our DFT code, r²SCAN DFPT Γ-point phonons, permittivity and Born charges with their ground state (64 atoms, 16 k-points, further k-points of its own for the field's response): 2.8 min on 16 vCPUs (AMD EPYC).", "pydefect, finite-size charge corrections, 19 runs: 2 to 4 s each on 4 vCPUs (Intel Xeon), summing to 56 s.", "Our DFT code, r²SCAN+rVV10 single point, 2 runs (128 atoms, 1 k-point): 26 s and 28 s (charged cell) on 4 vCPUs (Intel Xeon).", "Our DFT code, r²SCAN+rVV10 single point with band energies (64 atoms, 36 k-points, bands at 4 k-points): 49 s on 4 vCPUs (Intel Xeon).", "Its runs, timed or not, include those on the perfect crystal, and any on an element, but not those behind its hull of competing phases."]}}